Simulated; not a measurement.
{"material": "amorphous Hf₀.₉P₀.₁O₂.₀₅ on GaN", "family": "amorphous insulators on GaN and silicon carbide", "design": {"channel": "GaN", "host": "Hf", "guest": "P", "share": 0.1, "nitrogen": 0}, "what": "band alignment of amorphous Hf₀.₉P₀.₁O₂.₀₅ on GaN(0001)", "method": "The line-up is the mean of 10 stacks in r²SCAN, and the insulator's edges are the median of 6 vibrating cells in dielectric-dependent PBE0. All were quenched with the learned potential PET-MAD. The channel's edges are HSE06's, with spin–orbit coupling. The code is our DFT code, but for the channel's lattice and spin–orbit shift and the permittivity, which are VASP's. The interfaces are abrupt, with no interlayer. A stack has a gap if r²SCAN gives it over 0.3 eV at its one k-point. The others are averaged in, and the barriers are unsound if they are the majority. The optical permittivity is from r²SCAN in VASP.", "check_against_measurements": {"summary": "Barriers for holes were compared with 18 photoemission values from three groups, mostly of simple oxides on GaN. A change of insulator within one group's values was 0.63 eV off, against 1.03 eV for predicting no change, but among the metal oxides alone it was hardly better than predicting no change. Barriers for electrons failed the same check (1.6 eV off, no better than no change), and oxynitrides, the interface's own dipole and the other properties are unchecked.", "properties": {"barrier for holes": {"bar": "missed, with an error in a change of 0.63 eV, where 0.5 was allowed and predicting no change gives 1.03", "least_change_taken_as_resolved": "0.65 eV"}}, "failed": {"barrier for electrons": "an error in a change of 1.63 eV, against a bar of 0.50 and 1.60 for predicting no change"}}, "known_limit": "Against 12 measured cases on GaN and SiC, ten of this method's conduction edges were within about 0.8 eV, as often high as low. MgO's was about 3 eV too low, and that of an oxide of Al and Ti 1.5 eV too high. So a change in the barrier for electrons between insulators was no better than predicting none.", "caveats": ["By our own rule, a cell is partly crystallised if its cations' strongest Bragg peak is over half a perfect crystal's. Glassy ones have 0.15 to 0.4 of it, and some lie between.", "The hybrid's gaps of these glasses can miss those of real films by about 2 eV either way. Silica's is 9.9 eV against a measured 8.9 (Afanas'ev and Stesmans, 2000), and MgO's barriers on GaN are 2.3 eV for holes and 0.1 for electrons, against a measured 1.2 and 2.8 (Supardan and colleagues, 2019)."], "against_photoemission": "This very pair wasn't compared. In the check's HfO₂ on GaN, the barrier for holes is 0.31 eV above the median of 2 series of measurements (whose values span 1.3 eV). This design may miss by another amount.", "percent_of_stacks_with_a_gap": 100.0, "channel_gap_ev": 3.154, "values": {"electron_barrier_ev": 2.18, "hole_barrier_ev": 1.061, "insulator_gap_ev": 6.395, "density_g_cm3": 7.89, "optical_permittivity": 3.759}, "standard_errors_of_sampling": {"electron_barrier_ev": 0.132, "hole_barrier_ev": 0.127, "insulator_gap_ev": 0.081, "density_g_cm3": 0.08, "optical_permittivity": 0.035}, "partly_crystallised_but_counted_with_the_rest": {"stacks": "0 of 10", "cells_of_the_glass": "0 of 6"}, "definitions": "The barrier for holes is the channel's valence edge less the insulator's, and that for electrons is the insulator's conduction edge less the channel's. By our own rule, the glass's valence edge passes over one filled level for every 20 anions, which in oxides usually puts it 0.2 to 0.7 eV under the highest, and with nitrogen can put it further. Its conduction edge passes over up to as many empty levels that are spread over fewer than ten atoms.", "run_times": ["r²SCAN and HSE06 on the channel's crystal in our DFT code (4 atoms): 11 s on 16 vCPUs (Intel Xeon).", "melt, quench and vibrations of the glass with PET-MAD, 6 runs (110 atoms): 2,249 to 2,726 s each on 4 vCPUs (AMD EPYC).", "r²SCAN relaxation of the glass in our DFT code, 6 runs (110 atoms): 255 to 842 s each on 16 vCPUs (AMD EPYC).", "levels of the glass in our DFT code, once with HSE06 and twice with dielectric-dependent PBE0, 6 runs (110 atoms): 584 to 987 s each on 16 vCPUs (AMD EPYC, Intel Xeon).", "melt and quench of the insulator on the channel with PET-MAD, 10 runs (287 atoms): 633 to 1,623 s each on 16 vCPUs (AMD EPYC, Intel Xeon).", "r²SCAN relaxation of the stack in our DFT code, 10 runs (377 atoms): 579 to 1,246 s each on 16 vCPUs (AMD EPYC)."]}